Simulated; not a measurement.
{"formula": "Ca5Al2Sb6", "space_group": "Pbam", "property": "point defect", "of": {"defect": "C on Sb's site", "site": ["Sb", "4g", 0.1612, 0.8212, 0]}, "method": {"name": "HSE06 supercell at one k-point, with the atoms held where r²SCAN+rVV10 left them after a search in PBEsol, and corrected for its size", "program": "VASP 6.6.1, with our DFT code for the band gap and the permittivities, and pydefect 0.10.1 for the correction"}, "notes": ["Only the nearest neighbours are listed, so longer bonds may be left out."], "caution": "Some of these results are doubtful; see the notes after them.", "values": {"host_band_gap_eV": 0.63, "stable_charges": [0, -1], "further_charges_may_be_stable": true, "transition_levels": [{"charges": "0/-1", "above_valence_band_eV": null, "below_conduction_band_eV": null}]}, "structure": {"cell": {"a": 12.033, "b": 14.018, "c": 4.456}, "sites": [["Ca", "2a", 0, 0, 0], ["Ca", "4g", 0.0922, 0.2477, 0], ["Ca", "4g", 0.1742, 0.513, 0], ["Al", "4h", 0.169, 0.7117, 0.5], ["Sb", "4g", 0.1612, 0.8212, 0], ["Sb", "4h", 0.0241, 0.4002, 0.5], ["Sb", "4h", 0.1562, 0.0939, 0.5]], "relaxed_in": "r²SCAN+rVV10", "starting_structure": "a calculated one from the Materials Project"}, "ground_state": {"method": "r²SCAN+rVV10", "program": "our DFT code", "energy_above_hull_meV_per_atom": 0, "magnetic_order": "none"}, "notes_on_the_results": {"notes": ["Charges from +1 to −1 were calculated, in a supercell of 78 atoms whose images lie 12.0 Å apart. There, at one mean-value k-point, away from Γ, VASP relaxed twelve defect structures with PBEsol, and then, with r²SCAN+rVV10, the best at each charge that the defect held. A relaxation stops, often at its first step in the second functional, once it is predicted to gain under 4 meV more in the first or 8 meV in the second, and that gain is counted. One that runs out of steps may have up to 50 meV left. The size correction (after Kumagai and Oba) uses a static permittivity of 15.3 to 18.9 by axis, from our DFT code's perturbation theory with r²SCAN. That functional gives this crystal a direct gap of only 0.39 eV, so the permittivity is a rough one, from a coarse k-mesh that avoids the points of high symmetry. Of three sites it is on the one that is lowest at a charge of −1, by 0.50 and 0.84 eV in PBEsol. Its other charges were started only there, and on another site its levels may differ.", "VASP then ran HSE06 on two of the defect's structures and on the perfect cell, with the atoms held. Those are the states that were stable in r²SCAN or might become so, and the hybrid hasn't tested any other charge. The valence-band top is the perfect cell's highest level, moved by r²SCAN's step from its k-point to the true top, and the gap of 0.6 eV is HSE06's by our DFT code. These values leave out spin–orbit coupling, which narrows the ground state's gap by 0.06 eV.", "As the Fermi level rises through the gap, the defect's charge goes from 0 to −1. (0/−1) isn't settled: at a charge of 0, the search for a trapped hole found only one that is spread over many atoms, whose depth this method can't give. It isn't known whether the defect can turn positive.", "Counting from the valence-band top, the study from r²SCAN+rVV10's energies, in the same gap, has (0/−1) not settled.", "At a charge of −1, it has 2 Al at 1.97 Å and 3 Ca at 2.57 to 2.81 Å, where Sb had 2 Al at 2.71 Å and 3 Ca at 3.14 to 3.20 Å, and lies 0.6 Å off the site, and one Ca atom has moved 1.0 Å towards the defect's site.", "In HSE06 some of the charge is in a band at a charge of 0, so that state is left out.", "These further numbers aren't settled. A state at a charge of 0 isn't counted, since some of the charge is in a band. If it is counted, then by HSE06's own states, at 0 and −1, (0/−1) lies 0.06 eV inside the valence band. The energy of so spread a hole depends on the cell. At its one k-point, the perfect crystal's highest filled level lies 0.26 eV below the valence-band top, and the hole gains up to 0.06 eV by exchange with itself.", "The remaining notes are on the crystal's structure and ground state.", "The ground state's band edges weren't searched for again with spin–orbit coupling, so its gap with that may be too wide.", "In r²SCAN+rVV10, a gap as narrow as this crystal's is often half the real one, or less."], "on_the_method": {"known_error": "Only two deep acceptors' levels were checked, which were 0.06 and 0.13 eV deeper than measured."}}, "run_times": {"this_property": ["Our DFT code, r²SCAN single point, 2 runs (26 atoms): 22 s (12 k-points) and 56 s (81 k-points) on 4 vCPUs (Intel Xeon).", "Our DFT code, r²SCAN single point with band energies (26 atoms, 40 k-points, bands at 71 k-points): 4 s on one H100 GPU.", "Our DFT code, r²SCAN single point with band energies, 2 runs (26 atoms, 40 k-points): 28 s (bands at 12 k-points) and 73 s (bands at 7 k-points) on 4 vCPUs.", "Our DFT code, HSE06 single point with band energies (26 atoms, 12 k-points, bands at 2 k-points): 4.8 min on 32 vCPUs (Intel Xeon).", "Our DFT code, r²SCAN single point with band energies (26 atoms, 32 k-points, bands at 4 k-points): 11 s on 16 vCPUs (Intel Xeon).", "Our DFT code, r²SCAN DFPT permittivity and Born charges with their ground state (26 atoms, 12 k-points): 5.2 min on 16 vCPUs (AMD EPYC).", "Our DFT code, r²SCAN DFPT Γ-point phonons with their ground state (26 atoms, 12 k-points): 36 min on 16 vCPUs (Intel Xeon).", "pydefect, finite-size charge corrections, 12 runs: 2 to 4 s each on 4 vCPUs (AMD EPYC), summing to 35 s.", "Its runs, timed or not, include those on the perfect crystal, and the semilocal search for the defect's structures."]}}